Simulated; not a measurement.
{"formula": "BaRhAl9", "space_group": "P6_3/mmc", "property": "optical response and colour of a metal", "method": {"name": "r²SCAN", "program": "dft", "known_error": "In our tests on 21 metals, its reflectance near 633 nm missed the measured one by 4 percentage points in the median, but by 19 to 28 in copper, TiN and AuAl₂, and in an earlier test by 38 in VN."}, "notes": ["The spectrum is that of independent particles, without local fields or spin–orbit coupling. The free electrons' damping isn't calculated, but taken as 0.1 eV. The transitions between bands are smeared by 0.1 eV, and their lifetimes, which would smooth peaks and dips, are left out.", "A reflectance is a flat surface's at normal incidence, and the colour is that of its mirror reflection in daylight. They and ε are means over polarisations. The film is free-standing and has that mean ε, and the sunlight is AM1.5G. The sphere is far smaller than the wavelength, and a value for a range is a mean over photon energy.", "The lowest plasmon is taken as the first energy at which ε₁ rises through zero with an ε₂ under 2, or under 5 if that zero is sharp. The strongest peak of energy loss can lie far higher. Over 8 eV ε₁ often grazes zero, so the plasmon can be many eV wide, and another zero could have counted. Its energy hasn't been tested against measurement."], "structure": {"cell": {"a": 7.582, "c": 8.356}, "sites": [["Ba", "2b", 0, 0, 0.25], ["Rh", "2c", "1/3", "2/3", 0.25], ["Al", "6h", 0.5259, 0.0518, 0.25], ["Al", "12k", 0.2107, 0.4214, 0.0118]], "relaxed_in": "r²SCAN", "starting_structure": "a guess, made by putting other elements into another crystal's structure, and relaxing or resizing it with learned potentials"}, "values": {"unscreened_plasma_energy_of_free_electrons_eV": 3.78, "least_unscreened_plasma_energy_over_polarisations_eV": 3.71, "polarisation_of_plasmon_and_onset": "none, as they are those of the mean ε", "lowest_plasmon_eV": 13.5, "interband_onset_eV": null, "reflectance_percent": {"450 nm": 65, "550 nm": 64, "633 nm": 66, "650 nm": 65}, "permittivity_at_633_nm": {"ε1": -7.5, "ε2": 34}, "interband_ε2": {"0.5 eV": 55, "0.75 eV": 50, "1 eV": 52, "1.25 eV": 53, "1.5 eV": 37, "2 eV": 32, "3 eV": 18, "5 eV": 5.2}, "plasmonic_quality_−ε1/ε2_at_633_nm": 0.22, "colour_CIELAB": {"L*": 84, "a*": 1, "b*": 0, "C*": 1}, "sunlight_absorbed_by_an_opaque_piece_percent": 34, "daylight_through_a_10_nm_film_percent": 15, "width_of_hyperbolic_range_eV": 0.0, "absorption_of_a_small_sphere_in_water_um2_per_um3": {"400 to 700 nm": 10, "700 to 1350 nm": 3.3}, "mean_interband_ε2_from_800_to_2500_nm": 49}, "ground_state": {"method": "r²SCAN", "program": "dft", "energy_above_hull_meV_per_atom": 6, "magnetic_order": "none"}, "notes_on_the_results": {"notes": ["The free electrons' plasma energy is 3.78 eV (3.8 across c and 3.7 along c). The mean ε₁ first rises through zero at 0.76 eV, but with an ε₂ of 52 that is too damped to count as a plasmon. The lowest zero that is sharp, or has little loss, is the plasmon at 13.50 eV.", "The mean ε₂ of the transitions between bands is already over 1 at 0.3 eV, the lowest energy that is looked at, so no onset is given. A clear window, in which it stays under 1 just above the plasmon, is looked for only where the plasmon lies under 5 eV.", "At 633 nm, by axis, ε is −12 + 35i across c and 2.2 + 30i along c. Depending on the polarisation, it reflects 69% across c and 59% along c, a contrast of 10 points.", "The absorption of a small sphere of it in water has no strong, clear peak between 0.5 and 5 eV, but rises to 82 μm² per μm³ by 5 eV. The sphere's plasmon needs ε₁ near −3.5 and a small ε₂.", "From 1.16 eV to 2.64 eV, ε₁ is negative for one polarisation and positive for another, and that is the widest of several such stretches. But to count as hyperbolic it has to be larger in size than ε₂ in both, and no such range is 0.05 eV wide. Within that stretch it comes nearest at 2.28 eV, where ε is −13 + 25i across c and 5.3 + 26i along c."]}, "run_times": {"this_property": ["r²SCAN single point with independent-particle optics (22 atoms, 6×6×6 k-mesh, 141 empty bands, k·p interpolation between the k-points): 22 min on 16 vCPUs (AMD EPYC)."]}}